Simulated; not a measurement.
{"formula": "LiCaGa4", "space_group": "P-6m2", "property": "plasma frequency and Fermi velocity", "method": {"name": "r²SCAN", "program": "The DFT code and BoltzTraP2 26.3.1", "known_error": "In our tests on 28 metals, its plasma frequencies missed the measured ones by 13% in the median and were mostly too high, most of all in the magnets Fe and FeSn, at 1.7 and 2.6 times the measured."}, "notes": ["BoltzTraP2 interpolated the bands from 336 irreducible k-points. The sums over the Fermi surface are at 300 K, without spin–orbit coupling. The plasma frequency is Drude's, unscreened. All electrons are taken to have one mean free path λ, which isn't calculated. Correlations that make electrons heavier are left out."], "structure": {"cell": {"a": 4.328, "c": 7.034}, "sites": [["Li", "1a", 0, 0, 0], ["Ca", "1b", 0, 0, 0.5], ["Ga", "2h", "1/3", "2/3", 0.1901], ["Ga", "2i", "2/3", "1/3", 0.2601]], "relaxed_in": "r²SCAN", "starting_structure": "a calculated one from the Alexandria database"}, "values": {"plasma_frequency_eV": 4.7, "rms_fermi_velocity_1e5_m_per_s": 6.63, "resistivity_times_mean_free_path_1e-16_ohm_m2": 15.8, "lowest_plasma_frequency_eV": 4.17, "highest_plasma_frequency_eV": 5.62, "resistivity_times_mean_free_path_along_best_axis_1e-16_ohm_m2": 11.8, "resistivity_times_mean_free_path_along_worst_axis_1e-16_ohm_m2": 19.1}, "ground_state": {"method": "r²SCAN", "program": "dft", "energy_above_hull_meV_per_atom": 2, "magnetic_order": "none"}, "notes_on_the_results": {"notes": ["The plasma frequency is 4.17 eV in the ab plane and 5.62 along c, with a root mean square of 4.70. On their own k-mesh, these sums have 0.37 states per eV and atom at the Fermi level.", "The resistivity times λ is 19.1 × 10⁻¹⁶ Ω m² in the ab plane and 11.8 along c, with a harmonic mean of 15.8."]}, "run_times": {"this_property": ["r²SCAN single point with band energies, 2 runs (6 atoms, 486 k-points): 19 s (bands at 64 k-points) and 26 s (bands at 162 k-points) on 4 vCPUs (Intel Xeon).", "r²SCAN single point with band energies, 3 runs (6 atoms, 486 k-points): from 6 s (bands at 320 k-points) to 9 s (bands at 336 k-points) on 16 vCPUs, summing to 22 s.", "BoltzTraP2, band interpolation and Boltzmann transport, 3 runs (6 atoms, 5 bands): from 8 s (64 irreducible k-points) to 10 s (336 irreducible k-points) on 4 vCPUs (AMD EPYC), summing to 26 s.", "Together these used 11 vCPU-minutes."]}}